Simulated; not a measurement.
{"material": "amorphous SiO₂/largely crystalline HfO₂ with an oxide layer of 75% Y and 25% Ti", "family": "dipole layers between amorphous silica and largely crystalline hafnia", "design": {"dopant": "Ti", "codopant": "Y", "share": 75}, "added_cations_1e14_per_cm2": {"Ti": 1.81, "Y": 5.44}, "method": "Learned potentials made this structure. NEP89 quenched the two films, and PET-MAD relaxed them, and then, with every mass set to 25 u, melted the middle of the stack at 5000 K, held it at 3200 K for 4.5 ps, cooled it to 1400 K in 9 ps and then to 100 K, and relaxed it. r²SCAN at 500 eV (PAW, Γ point, dipole correction) then relaxed it for up to 12 steps, towards 0.12 eV/Å. Atoms tagged 0 stayed where the potentials put them, and those tagged 2 moved as one body. The undoped stacks' and crystalline oxides' values were calculated beforehand in the DFT code, with the same PAW files. A threshold shift is the vacuum step of a blank, which is the same stack with a layer of HfO₂, less this stack's.", "check_against_measurements": "This method missed its check: for six elements, differences between mean shifts were 0.32 V off, where 0.25 was allowed and predicting no change gives 0.44. That supports a large change's direction, and not its size. The other quantities are unchecked. Measured with Ti alone, in other stacks: about +0.25 V for 1 nm of its oxide (Maeng et al., Applied Physics Letters 96, 082905, 2010). Measured with Y alone, in other stacks: −0.14 V for 0.1 nm of its oxide, and −0.22 V for 0.7 nm (Zheng et al., IEEE Transactions on Electron Devices, 2022).", "limits": "There is no silicon channel, gate metal or fixed charge, and the layer was put at the interface by hand. The potentials have no explicit long-range electrostatics. PET-MAD's energies favour large dipoles more than r²SCAN's do, so it probably exaggerates differences between layers. The slab's free faces can set its gap. The melt's height is fixed by an assumed volume for each oxide, which the added thickness mostly repeats.", "note": "This is one small glass. Its step scatters from glass to glass by 0.6 to 1.2 V, depending on the layer, so only the mean of many is a prediction. A state's shares are as the DFT code divides it among the atoms, and another division would give other shares.", "zero_of_the_shifts": "The blank only adds HfO₂ to HfO₂, which should shift nothing, yet its vacuum step lies 0.26 ± 0.05 V from that of the stack with no layer, for an unknown cause. So the zero of these shifts is unsure by about that much, and those from the blank were mostly more negative than the measured ones. This layer's mean shift is negative from the blank and positive from the stack with no layer, so the calculation doesn't show which way it moves a threshold.", "threshold_shift_of_all_cells_V": {"mean": -0.217, "standard_error": 0.07, "cells": 128, "mean_from_the_stack_with_no_layer": 0.047}, "r2SCAN": {"vacuum_step_hafnia_less_silica_eV": -1.07, "slab_gap_eV": 3.482, "highest_filled_state_shares": {"O": 0.94, "Si": 0.02, "Hf": 0.03, "Y": 0.01, "Ti": 0.0}, "lowest_empty_state_shares": {"O": 0.22, "Si": 0.0, "Hf": 0.05, "Y": 0.03, "Ti": 0.69}, "threshold_shift_V": 0.054, "largest_force_left_eV_per_angstrom": 0.104, "dopants": {"Ti": {"effective_coordination_number": 4.64, "oxygen_bond_angstrom": 1.889, "share_of_its_oxygens_on_Si": 0.0, "share_of_its_oxygens_on_Hf": 0.82}, "Y": {"effective_coordination_number": 5.13, "oxygen_bond_angstrom": 2.263, "share_of_its_oxygens_on_Si": 0.3, "share_of_its_oxygens_on_Hf": 0.63}}, "Si_O_Si_bridges": 46, "oxygens_on_one_Si": 5, "O_O_bonds": 0}, "structure_from_the_learned_potentials": {"cell_angstrom": [10.5, 10.5, 29.0], "elements": "O Si O O O Si Si Si Si O O Si O O O O Si O O O O O O Si O Si O O O O O Si O O O O Si O O Si O O Si O Si Si O O O Si Si Si Si O Si Si O Si O O O Si Si O O O O O O O O O O Hf O O O Hf Hf Hf O O O Hf O O O O Hf Hf Hf Hf O Hf Hf O O O O O Hf Hf O O O Hf Hf Hf O O O O O O O Hf O O O O O O O Hf O O Hf Hf Hf O O Hf O O O O Hf O O O O O O Hf O Y O Y O Ti O O O O Y Ti Y O O O Y O O O Y", "tags": "100111011111110000011000110101110111101010111000010100011101000001110001222211122121211111112122112221212221222211121112211212122111221122112212111111111111111111111", "positions_angstrom": [[4.696, 10.099, 11.883], [4.524, 10.298, 5.757], [1.972, 4.996, 6.303], [3.234, 10.481, 9.734], [2.134, 5.261, 10.993], [2.988, 2.038, 13.425], [3.104, 3.962, 6.874], [4.942, 3.754, 12.167], [5.849, 9.251, 11.142], [0.909, 8.535, 10.085], [3.458, 6.824, 12.632], [0.791, 8.803, 11.671], [3.093, 1.582, 11.869], [7.435, 3.131, 10.463], [4.598, 0.019, 7.395], [3.506, 0.895, 5.094], [0.924, 6.164, 6.769], [7.426, 4.479, 6.15], [9.435, 8.549, 8.467], [8.964, 4.468, 11.921], [7.294, 9.827, 11.563], [1.912, 10.171, 6.699], [0.801, 6.593, 8.338], [9.848, 1.529, 6.102], [0.917, 7.364, 12.427], [8.564, 5.971, 11.367], [3.828, 8.836, 5.533], [8.742, 1.546, 11.952], [4.62, 3.964, 6.206], [1.462, 2.154, 13.813], [4.358, 6.253, 10.198], [10.409, 7.538, 9.287], [3.237, 8.404, 8.052], [3.988, 1.222, 14.412], [8.354, 6.998, 12.576], [1.679, 5.232, 13.807], [3.239, 0.078, 11.353], [7.57, 10.186, 7.351], [6.164, 2.738, 12.481], [2.565, 8.672, 6.577], [9.885, 9.615, 11.974], [9.697, 3.078, 6.508], [8.003, 3.052, 12.09], [5.486, 5.261, 12.446], [4.796, 6.555, 11.741], [2.15, 1.126, 5.977], [9.974, 0.565, 7.415], [9.91, 5.659, 6.385], [6.497, 2.114, 6.738], [3.421, 4.924, 9.952], [7.138, 0.727, 6.167], [8.724, 0.088, 11.3], [8.919, 4.444, 6.856], [8.658, 4.427, 8.475], [4.135, 9.626, 8.68], [7.335, 4.353, 9.423], [5.457, 9.166, 9.558], [1.979, 6.098, 12.465], [6.092, 4.233, 8.353], [2.063, 9.72, 12.059], [2.488, 2.455, 6.873], [8.942, 10.105, 8.233], [6.124, 3.7, 6.809], [1.508, 7.546, 6.095], [8.492, 1.073, 5.322], [7.288, 5.712, 10.337], [8.85, 0.233, 9.706], [9.668, 6.608, 10.351], [3.309, 4.565, 8.339], [6.03, 0.002, 5.221], [0.724, 1.404, 5.244], [4.256, 3.714, 10.698], [3.563, 2.726, 22.088], [5.313, 3.842, 22.369], [0.066, 5.252, 21.887], [5.306, 5.213, 23.838], [1.746, 6.629, 20.139], [7.131, 0.058, 19.78], [6.996, 5.356, 19.722], [7.066, 1.259, 23.479], [7.064, 0.003, 21.897], [8.87, 1.33, 20.08], [1.812, 10.463, 23.851], [5.192, 2.792, 18.028], [7.06, 7.976, 22.08], [5.283, 9.518, 20.32], [1.829, 9.38, 20.257], [7.569, 6.088, 15.217], [1.719, 8.038, 18.73], [3.667, 0.239, 19.749], [10.468, 5.471, 19.756], [1.796, 2.948, 18.325], [3.551, 5.253, 21.888], [10.143, 0.14, 16.594], [8.816, 3.841, 22.372], [8.81, 5.216, 23.839], [1.929, 1.42, 19.959], [5.284, 4.08, 20.144], [8.818, 10.464, 23.849], [5.313, 10.464, 23.852], [5.31, 9.094, 22.379], [3.536, 5.452, 19.748], [3.56, 0.002, 21.895], [3.487, 9.322, 18.244], [0.065, 2.726, 22.09], [3.556, 6.504, 23.473], [1.814, 3.844, 22.376], [0.161, 0.351, 19.866], [0.065, 0.004, 21.891], [0.059, 7.978, 22.083], [5.317, 2.406, 23.899], [1.806, 7.656, 23.902], [8.727, 4.123, 20.199], [8.678, 6.596, 19.87], [3.634, 4.14, 18.099], [3.564, 1.257, 23.479], [5.53, 1.39, 19.453], [0.048, 6.936, 18.212], [8.776, 9.244, 20.18], [1.816, 2.406, 23.906], [5.311, 7.654, 23.901], [0.06, 4.117, 18.282], [3.431, 1.557, 17.896], [7.058, 6.507, 23.468], [1.41, 10.159, 15.984], [7.056, 5.252, 21.883], [5.093, 7.746, 17.911], [8.811, 9.094, 22.375], [0.065, 1.255, 23.479], [7.211, 10.349, 14.798], [5.273, 6.613, 19.68], [8.789, 8.07, 18.455], [7.067, 2.727, 22.085], [8.806, 7.656, 23.9], [6.969, 3.99, 18.012], [1.869, 4.104, 20.114], [1.809, 9.094, 22.376], [3.559, 7.977, 22.089], [0.027, 9.438, 18.34], [8.207, 3.076, 13.791], [1.81, 5.214, 23.849], [8.814, 2.407, 23.906], [5.318, 9.074, 16.301], [0.059, 6.508, 23.473], [3.812, 3.521, 13.37], [3.337, 4.728, 15.507], [5.452, 3.769, 15.905], [10.477, 3.345, 14.632], [6.832, 9.019, 18.351], [6.878, 10.147, 16.592], [8.736, 8.932, 16.362], [9.518, 1.93, 15.936], [4.963, 6.335, 16.339], [8.023, 0.611, 17.83], [8.873, 2.701, 18.354], [6.519, 5.385, 16.423], [3.528, 0.068, 16.228], [7.088, 6.56, 17.864], [3.209, 6.808, 18.107], [0.286, 1.469, 18.1], [6.434, 2.012, 14.608], [5.807, 7.794, 11.859], [1.773, 3.545, 16.276], [5.8, 1.24, 16.663], [7.84, 8.024, 14.295]]}, "structure_after_r2SCAN": {"cell_angstrom": [10.5, 10.5, 29.0], "elements": "O Si O O O Si Si Si Si O O Si O O O O Si O O O O O O Si O Si O O O O O Si O O O O Si O O Si O O Si O Si Si O O O Si Si Si Si O Si Si O Si O O O Si Si O O O O O O O O O O Hf O O O Hf Hf Hf O O O Hf O O O O Hf Hf Hf Hf O Hf Hf O O O O O Hf Hf O O O Hf Hf Hf O O O O O O O Hf O O O O O O O Hf O O Hf Hf Hf O O Hf O O O O Hf O O O O O O Hf O Y O Y O Ti O O O O Y Ti Y O O O Y O O O Y", "tags": "100111011111110000011000110101110111101010111000010100011101000001110001222211122121211111112122112221212221222211121112211212122111221122112212111111111111111111111", "positions_angstrom": [[4.677, 10.231, 11.814], [4.524, 10.298, 5.757], [1.972, 4.996, 6.303], [3.188, 10.473, 9.664], [2.01, 5.351, 10.908], [2.672, 2.12, 13.129], [3.104, 3.962, 6.874], [4.76, 3.779, 12.069], [5.791, 9.278, 11.146], [0.883, 8.549, 10.083], [3.324, 6.792, 12.657], [0.761, 8.866, 11.66], [2.926, 1.664, 11.591], [7.368, 3.121, 10.406], [4.598, 0.019, 7.395], [3.506, 0.895, 5.094], [0.924, 6.164, 6.769], [7.426, 4.479, 6.15], [9.435, 8.549, 8.467], [8.926, 4.41, 11.881], [7.279, 9.747, 11.529], [1.912, 10.171, 6.699], [0.801, 6.593, 8.338], [9.848, 1.529, 6.102], [0.834, 7.437, 12.415], [8.573, 5.924, 11.311], [3.828, 8.836, 5.533], [8.582, 1.546, 11.971], [4.62, 3.964, 6.206], [1.12, 2.206, 13.358], [4.251, 6.356, 10.197], [10.407, 7.534, 9.285], [3.237, 8.404, 8.052], [3.603, 1.236, 14.118], [8.356, 6.99, 12.462], [1.415, 5.227, 13.674], [3.192, 0.131, 11.265], [7.57, 10.186, 7.351], [5.906, 2.681, 12.279], [2.565, 8.672, 6.577], [9.881, 9.71, 11.948], [9.697, 3.078, 6.508], [7.832, 3.054, 12.022], [5.372, 5.261, 12.385], [4.658, 6.579, 11.757], [2.15, 1.126, 5.977], [9.974, 0.565, 7.415], [9.91, 5.659, 6.385], [6.497, 2.114, 6.738], [3.318, 5.021, 9.907], [7.138, 0.727, 6.167], [8.67, 0.101, 11.288], [8.919, 4.444, 6.856], [8.658, 4.427, 8.475], [4.135, 9.626, 8.68], [7.322, 4.363, 9.394], [5.426, 9.13, 9.571], [1.823, 6.127, 12.401], [6.092, 4.233, 8.353], [2.079, 9.734, 12.025], [2.488, 2.455, 6.873], [8.942, 10.105, 8.233], [6.124, 3.7, 6.809], [1.508, 7.546, 6.095], [8.492, 1.073, 5.322], [7.272, 5.71, 10.31], [8.803, 0.252, 9.696], [9.686, 6.541, 10.302], [3.309, 4.565, 8.339], [6.03, 0.002, 5.221], [0.724, 1.404, 5.244], [4.138, 3.799, 10.592], [3.124, 2.49, 21.587], [4.874, 3.607, 21.869], [-0.373, 5.017, 21.387], [4.867, 4.978, 23.338], [1.32, 6.416, 19.625], [6.702, -0.15, 19.306], [6.6, 5.147, 19.251], [6.626, 1.024, 22.978], [6.624, -0.233, 21.396], [8.438, 1.116, 19.624], [1.372, 10.227, 23.35], [4.759, 2.627, 17.657], [6.621, 7.741, 21.579], [4.831, 9.257, 19.813], [1.392, 9.135, 19.745], [7.151, 5.927, 14.806], [1.27, 7.813, 18.206], [3.231, 0.013, 19.269], [10.032, 5.247, 19.268], [1.351, 2.701, 17.892], [3.112, 5.018, 21.387], [9.724, -0.06, 16.099], [8.377, 3.605, 21.872], [8.37, 4.98, 23.339], [1.483, 1.174, 19.51], [4.852, 3.843, 19.632], [8.379, 10.228, 23.348], [4.874, 10.228, 23.352], [4.871, 8.858, 21.879], [3.086, 5.257, 19.261], [3.121, -0.234, 21.395], [3.067, 9.101, 17.733], [-0.374, 2.49, 21.589], [3.117, 6.269, 22.972], [1.374, 3.608, 21.875], [-0.293, 0.098, 19.373], [-0.375, -0.232, 21.391], [-0.38, 7.742, 21.582], [4.878, 2.17, 23.398], [1.366, 7.421, 23.402], [8.305, 3.907, 19.719], [8.269, 6.389, 19.429], [3.178, 3.944, 17.653], [3.125, 1.021, 22.978], [5.1, 1.159, 19.032], [-0.399, 6.698, 17.718], [8.361, 9.03, 19.683], [1.376, 2.17, 23.405], [4.872, 7.418, 23.4], [-0.383, 3.894, 17.804], [3.014, 1.356, 17.477], [6.619, 6.271, 22.968], [1.005, 10.013, 15.502], [6.616, 5.016, 21.383], [4.655, 7.585, 17.454], [8.372, 8.858, 21.875], [-0.374, 1.019, 22.979], [6.835, 10.271, 14.411], [4.829, 6.375, 19.158], [8.356, 7.839, 17.974], [6.628, 2.492, 21.584], [8.367, 7.42, 23.399], [6.582, 3.782, 17.59], [1.424, 3.882, 19.643], [1.37, 8.858, 21.875], [3.119, 7.741, 21.588], [-0.403, 9.203, 17.823], [7.826, 3.166, 13.687], [1.37, 4.978, 23.349], [8.375, 2.171, 23.405], [4.937, 8.853, 15.788], [-0.38, 6.272, 22.972], [3.534, 3.577, 13.172], [2.937, 4.67, 15.335], [5.039, 3.584, 15.601], [10.156, 3.302, 14.343], [6.396, 8.818, 17.883], [6.453, 9.967, 16.171], [8.286, 8.725, 15.91], [9.136, 1.746, 15.5], [4.611, 6.161, 15.94], [7.63, 0.392, 17.385], [8.449, 2.474, 17.886], [6.159, 5.193, 16.015], [3.128, -0.111, 15.766], [6.741, 6.362, 17.434], [2.746, 6.576, 17.55], [-0.142, 1.236, 17.639], [6.078, 1.894, 14.342], [5.659, 7.849, 11.969], [1.354, 3.326, 15.9], [5.37, 1.022, 16.31], [7.324, 7.922, 13.96]]}, "run_times": ["melt and quench of 2 cells with the learned potential PET-MAD, 64 runs (165 atoms): 2,120 to 9,281 s each on 4 vCPUs (AMD EPYC, Intel Xeon).", "r²SCAN relaxation, 128 runs (165 atoms): 113 to 1,138 s each on 16 vCPUs (AMD EPYC, Intel Xeon).", "HSE06 single point, 4 runs (165 atoms): 720 to 931 s each on 16 vCPUs (Intel Xeon)."]}